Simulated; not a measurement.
{"formula": "La3Bi2S", "space_group": "P-3m1", "property": "electric field gradients and quadrupole couplings", "method": {"name": "r²SCAN+rVV10", "program": "dft", "known_error": "In our tests on 74 crystals, 83 quadrupole couplings of various elements lay typically 10% from the measured ones, and within 25% four times in five, though small ones can be far off."}, "notes": ["The gradients are for atoms at rest. Vzz is the tensor's principal value of largest size. A coupling is the size of eQVzz/h, for the isotope's tabulated quadrupole moment Q (Stone, IAEA, INDC(NDS)-0833, 2021, and for Bi arXiv:2503.19488). A site's number counts its element's sites in the structure's order. The gradients are calculated with harder PAW data than usual, which can change the gradients at elements other than Bi by about a tenth.", "Spin–orbit coupling is left out, which can move the gradients at and beside Bi. In our tests it moved some heavy elements' by next to nothing, and Bi's in Bi₂Se₃ by over half."], "caution": "Some of these results are doubtful; see the notes after them.", "values": {"sites": {"La1": {"Vzz_1e21_V_per_m2": -0.09, "asymmetry": 0.0, "isotope": "139La", "quadrupole_coupling_size_MHz": 0.437, "highest_NQR_line_MHz": 0.094}, "La2": {"Vzz_1e21_V_per_m2": 2.71, "asymmetry": 0.0, "isotope": "139La", "quadrupole_coupling_size_MHz": 13.5, "highest_NQR_line_MHz": 2.89}, "Bi": {"Vzz_1e21_V_per_m2": 2.69, "asymmetry": 0.0, "Vzz_axis": "along c", "isotope": "209Bi", "quadrupole_coupling_size_MHz": 27.4, "highest_NQR_line_MHz": 4.57}, "S": {"Vzz_1e21_V_per_m2": -1.63, "asymmetry": 0.0, "isotope": "33S", "quadrupole_coupling_size_MHz": 2.74, "highest_NQR_line_MHz": 1.37}}}, "structure": {"cell": {"a": 4.51, "c": 11.025}, "sites": [["La", "1a", 0, 0, 0], ["La", "2d", "1/3", "2/3", 0.3565], ["Bi", "2d", "1/3", "2/3", 0.8209], ["S", "1b", 0, 0, 0.5]], "relaxed_in": "r²SCAN+rVV10", "starting_structure": "a calculated one from the Open Quantum Materials Database"}, "ground_state": {"method": "r²SCAN+rVV10", "program": "dft", "energy_above_hull_meV_per_atom": 55, "magnetic_order": "none"}, "notes_on_the_results": {"notes": ["By Löwdin's projections, Bi's p orbital along the axis of Vzz holds 1.28 electrons, and the two across it 1.28 each on average. These counts move charge from anions to cations, so they compare only between sites with like neighbours, and to about 0.03 electron. In our tests an imbalance of under 0.2 electron followed the gradient poorly.", "At La1, La2 and S, a coarser mesh of k-points may change the gradient by up to a quarter, or by 0.04 × 10²¹ V/m² where it is small."]}, "run_times": {"this_property": ["r²SCAN+rVV10 single point with electric field gradients, 2 runs (6 atoms, 800 eV cutoff): 17 s (1,125 k-points) and 25 s (1,944 k-points) on 16 vCPUs (AMD EPYC).", "r²SCAN+rVV10 single point (6 atoms, 605 k-points): 21 s on 4 vCPUs (AMD EPYC).", "Together these used 13 vCPU-minutes."]}}